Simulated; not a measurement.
{"series": "Exchange of Cp in MCp(NMe2)3 with H2O, in the gas", "what_changes": "the central atom, M", "about": "These values are gathered from the members' own records, and the series may have further members that aren't given here. A pair of members is compared in the methods that have both. The methods disagree on it if two put it in opposite orders, each by more than any stated margin, and it's otherwise too close to tell if one is within that margin. Signs are counted likewise. A percentage is null where the mean size is within the margin. Agreement between methods doesn't show that they're right.", "quantities": [{"quantity": "the reaction's enthalpy at 298 K, in kJ/mol", "methods_and_checks": ["Single points, in Gaussian bases, on PBE0-D3(BJ) structures, with shared vibrational and spin–orbit terms. CCSD(T) is in a triple-zeta basis, with MP2's correction to quadruple zeta. A member may never have been made. The check that follows covers only the members that are marked as within it. On 30 measured exchange enthalpies (nearly all the mean, per ligand, of replacing all of a centre's halides, methyls or hydrides with HF or water), ωB97M-V is off by a mean of 5 kJ/mol (11%), and passes the marks that were set beforehand."], "members": [{"member": "TiCp(NMe2)3", "ωB97M-V": 1.1, "PBE0-D3(BJ)": 3.1, "r²SCAN-D4": -3.2, "ωB97M(2)": 19.3, "CCSD(T)": 15.2}, {"member": "ZrCp(NMe2)3", "ωB97M-V": 26.8, "PBE0-D3(BJ)": 27.7, "r²SCAN-D4": 20.0, "ωB97M(2)": 33.3, "CCSD(T)": 31.3}, {"member": "HfCp(NMe2)3", "ωB97M-V": 21.2, "PBE0-D3(BJ)": 19.8, "r²SCAN-D4": 11.9, "ωB97M(2)": 31.2, "CCSD(T)": 16.8}], "agreement": {"margin": 4.0, "all methods": {"on_each_member's_sign": {"agree": 2, "disagree": 0, "too_close_to_tell": 1}, "on_each_pair's_order": {"agree": 1, "disagree": 0, "too_close_to_tell": 2}}, "PBE0-D3(BJ) against ωB97M-V": {"on_each_member's_sign": {"agree": 2, "disagree": 0, "too_close_to_tell": 1}, "on_each_pair's_order": {"agree": 3, "disagree": 0}, "mean_difference": 0.5, "mean_absolute_difference_as_percent_of_the_mean_size": 8.8, "mean_absolute_difference_in_changes_between_members_as_percent_of_their_mean_size": 13.2}, "r²SCAN-D4 against ωB97M-V": {"on_each_member's_sign": {"agree": 2, "disagree": 0, "too_close_to_tell": 1}, "on_each_pair's_order": {"agree": 3, "disagree": 0}, "mean_difference": -6.8, "mean_absolute_difference_as_percent_of_the_mean_size": 41.5, "mean_absolute_difference_in_changes_between_members_as_percent_of_their_mean_size": 19.5}, "ωB97M(2) against ωB97M-V": {"on_each_member's_sign": {"agree": 2, "disagree": 0, "too_close_to_tell": 1}, "on_each_pair's_order": {"agree": 2, "disagree": 0, "too_close_to_tell": 1}, "mean_difference": 11.6, "mean_absolute_difference_as_percent_of_the_mean_size": 70.7, "mean_absolute_difference_in_changes_between_members_as_percent_of_their_mean_size": 45.5}, "CCSD(T) against ωB97M-V": {"on_each_member's_sign": {"agree": 2, "disagree": 0, "too_close_to_tell": 1}, "on_each_pair's_order": {"agree": 2, "disagree": 0, "too_close_to_tell": 1}, "mean_difference": 4.73, "mean_absolute_difference_as_percent_of_the_mean_size": 46.8, "mean_absolute_difference_in_changes_between_members_as_percent_of_their_mean_size": 72.0}}}, {"quantity": "the saddle point's enthalpy over the separate reactants at 298 K, in kJ/mol", "methods_and_checks": ["Single points, in Gaussian bases, on PBE0-D3(BJ) structures, with shared vibrational and spin–orbit terms. CCSD(T) is in a triple-zeta basis, with MP2's correction to quadruple zeta. A member may never have been made. The check that follows covers only the members that are marked as within it. A check on 9 measured activation energies (of β-hydride elimination from alkyls of B, Al and Ga, and of the decay of SiH4, Si2H6 and GeH4) missed its marks, as only 5 gave a saddle in PBE0. With ωB97M-V added for such saddles, 9 of the same cases give one, and ωB97M-V is off by a mean of 10 kJ/mol (6.3%), and most on Si2H6, whose saddle lies under its products. Its changes between like molecules are 83% off, and too few are clear for a verdict. Any complex of the two reactants isn't calculated here. Where a Lewis acid meets a base such as NH3 or H2O, the barrier from their complex can be higher by 100 kJ/mol or more."], "members": [{"member": "TiCp(NMe2)3", "ωB97M-V": 89.7, "PBE0-D3(BJ)": 78.3, "r²SCAN-D4": 62.9, "ωB97M(2)": 99.0, "CCSD(T)": 96.8}, {"member": "ZrCp(NMe2)3", "ωB97M-V": 77.9, "PBE0-D3(BJ)": 69.8, "r²SCAN-D4": 54.6, "ωB97M(2)": 82.9, "CCSD(T)": 82.9}, {"member": "HfCp(NMe2)3", "ωB97M-V": 71.7, "PBE0-D3(BJ)": 59.2, "r²SCAN-D4": 47.0, "ωB97M(2)": 79.0, "CCSD(T)": 73.1}], "agreement": {"margin": 4.0, "all methods": {"on_each_member's_sign": {"agree": 3, "disagree": 0}, "on_each_pair's_order": {"agree": 2, "disagree": 0, "too_close_to_tell": 1}}, "PBE0-D3(BJ) against ωB97M-V": {"on_each_member's_sign": {"agree": 3, "disagree": 0}, "on_each_pair's_order": {"agree": 3, "disagree": 0}, "mean_difference": -10.7, "mean_absolute_difference_as_percent_of_the_mean_size": 13.4, "mean_absolute_difference_in_changes_between_members_as_percent_of_their_mean_size": 24.4}, "r²SCAN-D4 against ωB97M-V": {"on_each_member's_sign": {"agree": 3, "disagree": 0}, "on_each_pair's_order": {"agree": 3, "disagree": 0}, "mean_difference": -24.9, "mean_absolute_difference_as_percent_of_the_mean_size": 31.3, "mean_absolute_difference_in_changes_between_members_as_percent_of_their_mean_size": 19.4}, "ωB97M(2) against ωB97M-V": {"on_each_member's_sign": {"agree": 3, "disagree": 0}, "on_each_pair's_order": {"agree": 2, "disagree": 0, "too_close_to_tell": 1}, "mean_difference": 7.2, "mean_absolute_difference_as_percent_of_the_mean_size": 9.0, "mean_absolute_difference_in_changes_between_members_as_percent_of_their_mean_size": 23.9}, "CCSD(T) against ωB97M-V": {"on_each_member's_sign": {"agree": 3, "disagree": 0}, "on_each_pair's_order": {"agree": 3, "disagree": 0}, "mean_difference": 4.5, "mean_absolute_difference_as_percent_of_the_mean_size": 5.6, "mean_absolute_difference_in_changes_between_members_as_percent_of_their_mean_size": 31.7}}}]}